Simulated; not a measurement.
{"formula": "La6SnSb2Te3", "space_group": "C2/m", "property": "plasma frequency and Fermi velocity", "method": {"name": "r²SCAN+rVV10", "program": "The DFT code and BoltzTraP2 26.3.1", "known_error": "In our tests on 28 metals, its plasma frequencies missed the measured ones by 13% in the median and were mostly too high, most of all in the magnets Fe and FeSn, at 1.7 and 2.6 times the measured."}, "notes": ["BoltzTraP2 interpolated the bands from 1132 irreducible k-points. The sums over the Fermi surface are at 300 K, without spin–orbit coupling. The plasma frequency is Drude's, unscreened. All electrons are taken to have one mean free path λ, which isn't calculated. Correlations that make electrons heavier are left out."], "values": {"plasma_frequency_eV": 3.28, "rms_fermi_velocity_1e5_m_per_s": 6.33, "resistivity_times_mean_free_path_1e-16_ohm_m2": 29.6, "lowest_plasma_frequency_eV": 3.22, "highest_plasma_frequency_eV": 3.32, "resistivity_times_mean_free_path_along_best_axis_1e-16_ohm_m2": 28.9, "resistivity_times_mean_free_path_along_worst_axis_1e-16_ohm_m2": 31.0}, "structure": {"cell": {"a": 20.069, "b": 4.611, "c": 9.199, "beta": 103.2}, "sites": [["La", "4i", 0.1634, 0, 0.0867], ["La", "4i", 0.1684, 0, 0.5786], ["La", "4i", 0.4986, 0, 0.7574], ["Sn", "2a", 0, 0, 0], ["Sb", "4i", 0.3329, 0, 0.6657], ["Te", "2c", 0, 0, 0.5], ["Te", "4i", 0.3325, 0, 0.1671]], "relaxed_in": "r²SCAN+rVV10", "starting_structure": "a calculated one from the Alexandria database"}, "ground_state": {"method": "r²SCAN+rVV10", "program": "dft", "energy_above_hull_meV_per_atom": 5, "magnetic_order": "none"}, "notes_on_the_results": {"notes": ["The plasma frequency is 3.32 eV at 15° from the normal to the ab plane, 3.30 along b and 3.22 at 15° from a, with a root mean square of 3.28. On their own k-mesh, these sums have 0.36 states per eV and atom at the Fermi level.", "The resistivity times λ is 28.9 × 10⁻¹⁶ Ω m² along b, 29.0 at 12° from the normal to the ab plane and 31.0 at 12° from a, with a harmonic mean of 29.6."]}, "run_times": {"this_property": ["r²SCAN+rVV10 single point with band energies, 7 runs (12 atoms, 135 k-points): from 19 s (bands at 58 k-points) to 98 s (bands at 1,132 k-points) on 16 vCPUs (AMD EPYC), summing to 5.2 min.", "BoltzTraP2, band interpolation and Boltzmann transport, 4 runs (12 atoms, 4 bands): from 2 s (58 irreducible k-points) to 7 s (1,132 irreducible k-points) on 4 vCPUs (AMD EPYC), summing to 14 s.", "Together these used 85 vCPU-minutes."]}}